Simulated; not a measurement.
{"formula": "K3PaPu2S6", "space_group": "C2/m", "property": "relaxed structure and formation energy", "method": {"name": "r²SCAN+rVV10", "program": "dft", "known_error": "On compounds of Pa to Cm in our tests, with or without rVV10, it missed over 50 measured formation enthalpies by 0.07 to 0.08 eV per atom and 147 volumes by 2.2% on average."}, "notes": ["A learned potential took the relaxation's first steps, and DFT finished it. No distortion of lower symmetry was looked for, except any that an order of spins or orbitals brings, so the crystal may be unstable against one.", "The values with spin–orbit coupling rest on a further run, with no atom moved and the spins started along c. All the others leave it out. With Pa to Cm we haven't tested the coupling's effect on the formation energy against measurement, and it can differ much between functionals and between programs.", "The hull is built from a list of measured and predicted phases of these elements, in the same method. Most of those were relaxed by a learned potential and then loosely by DFT, which in a few left the potential's cell as it was.", "In our tests the cohesive energies of Th to Cm missed by up to 1 eV per atom.", "The density takes Pu's mass number as 244.", "The states at the Fermi level are averaged over about 0.1 eV.", "A label such as K1 counts that element's sites, in the structure's order.", "Our list of phases has no other structure of this formula, so none was compared.", "Few compounds of Pa have been made, so a missing competing phase is likelier than usual.", "A partly filled 5f shell has several states in r²SCAN, and a calculation can end in one that is up to 0.1 eV per atom above the lowest, with another gap and another ranking of the magnetic orders.", "The moments on protactinium and plutonium are the spins alone, without the orbital moment, which opposes the spin and is usually as large or larger. The real moments on protactinium and plutonium, and their order, may be quite different, or they may vanish. With five 5f electrons plutonium's real moment is about 1 μB at most, and with six it is zero, so a larger spin here doesn't mean a larger real moment.", "Protactinium and plutonium have no stable isotopes, so this crystal is radioactive.", "r²SCAN puts the filled 5f levels of protactinium and plutonium too high and the empty ones too low, which can close a gap, and then makes its magnetic order unreliable.", "r²SCAN+rVV10 can give a metal moments that are too large, or that the real one lacks, and can choose the wrong order."], "caution": "Some of these results are doubtful; see the notes after them.", "structure": {"cell": {"a": 7.134, "b": 12.427, "c": 7.638, "beta": 108.31}, "sites": [["K", "2a", 0, 0, 0], ["K", "4g", 0, 0.3312, 0], ["Pa", "2d", 0, 0.5, 0.5], ["Pu", "4h", 0, 0.1665, 0.5], ["S", "4i", 0.2436, 0, 0.707], ["S", "8j", 0.2308, 0.338, 0.7078]], "relaxed_in": "r²SCAN+rVV10", "before_relaxation": {"source": "a calculated one from the Alexandria database", "space_group": "C2/m", "cell": {"a": 7.11, "b": 12.314, "c": 7.737, "beta": 107.84}, "sites": [["K", "2a", 0, 0, 0], ["K", "4g", 0, 0.3313, 0], ["Pa", "2d", 0, 0.5, 0.5], ["Pu", "4h", 0, 0.1665, 0.5], ["S", "4i", 0.2437, 0, 0.7021], ["S", "8j", 0.2293, 0.338, 0.702]]}}, "values": {"formation_energy_eV_per_atom": -1.916, "energy_above_hull_meV_per_atom": 6, "cohesive_energy_eV_per_atom": 4.87, "band_gap_eV": 0.0, "states_at_fermi_level_per_eV_per_atom": 0.61, "unenhanced_sommerfeld_coefficient_mJ_per_K2_per_mol_of_atoms": 1.45, "density_g_per_cm3": 5.31, "volume_Å3_per_atom": 26.79, "magnetic_order": "ferromagnetic", "kind_of_order_is_decided_in_this_method": false, "net_moment_μB_per_formula_unit": 12.0, "formation_energy_with_spin_orbit_eV_per_atom": -1.896, "band_gap_with_spin_orbit_eV": 0.0, "states_at_fermi_level_with_spin_orbit_per_eV_per_atom": 0.62, "dimensions_of_bonding": 3, "is_polar": false, "nearest_neighbours_Å": {"Pa–S": 2.76, "Pu–S": 2.84, "K–S": 3.16}, "neighbours": {"K1": "6 S (4 at 3.17 and 2 at 3.24 Å) [KS₆ octahedron, angles 79 to 101°]", "K2": "6 S (2 at 3.16, 2 at 3.19 and 2 at 3.22 Å) [KS₆ octahedron, angles 78 to 100°]", "Pa": "6 S (4 at 2.76 and 2 at 2.77 Å) [PaS₆ octahedron, angles 87 to 93°]", "Pu": "6 S (2 at 2.84 and 4 at 2.85 Å) [PuS₆ octahedron, angles 83 to 95°]", "S1": "1 Pa at 2.77 Å, 2 Pu at 2.84 Å and 3 K (2 at 3.19 and 1 at 3.24 Å)", "S2": "1 Pa at 2.76 Å, 2 Pu at 2.85 Å and 3 K (1 at 3.16, 1 at 3.17 and 1 at 3.22 Å)"}, "lowest_mixture_of_other_formulas": [{"formula": "K2PaS3", "space_group": "C2/m", "share_of_atoms": 0.5, "formation_energy_eV_per_atom": -1.804, "structure_is_from": "Alexandria"}, {"formula": "KPuS2", "space_group": "R-3m", "share_of_atoms": 0.333, "formation_energy_eV_per_atom": -1.972, "structure_is_by_analogy": true}, {"formula": "PuS", "space_group": "R-3m", "share_of_atoms": 0.167, "formation_energy_eV_per_atom": -2.178, "structure_is_from": "the Materials Project"}], "energy_above_that_mixture_meV_per_atom": 6}, "notes_on_the_results": {"notes": ["Through its 6 S, Pa shares edges with 6 Pu. Through its 6 S, Pu shares edges with 3 Pa and 3 Pu. That count leaves out K.", "The formation energy is relative to bcc K, tetragonal Pa, distorted δ-Pu (not its usual form, antiferromagnetic in r²SCAN+rVV10, unlike the real metal) and orthorhombic S₈.", "The magnetic order is undecided, since the lowest states are too close to rank with confidence."]}, "run_times": {"relaxation_and_ground_state": ["The learned potential PET-OMat, first guess at the structure, which DFT may not use (12 atoms): 8 s on 4 vCPUs (Intel Xeon).", "r²SCAN+rVV10 single point (12 atoms, 32 k-points, spin-polarised): 2.0 min on 4 vCPUs (AMD EPYC).", "r²SCAN+rVV10 single point, 23 runs (spin-polarised): from 61 s (12 atoms, 108 k-points, light settings) to 14 min (48 atoms, 36 k-points, light settings) on 16 vCPUs, summing to 64 min.", "r²SCAN+rVV10 relaxation (12 atoms, 135 k-points, spin-polarised, 6 steps): 5.8 min on 16 vCPUs (AMD EPYC).", "r²SCAN+rVV10 single point with band energies, 3 runs (12 atoms, 294 k-points, spin-polarised): from 2.3 min (bands at 33 k-points) to 3.4 min (bands at 241 k-points) on 16 vCPUs (AMD EPYC), summing to 8.6 min.", "r²SCAN+rVV10 single point with density of states (12 atoms, 4×4×4 k-mesh, 8×8×8 k-mesh for the density of states, spin-polarised): 2.8 min on 16 vCPUs (AMD EPYC).", "r²SCAN+rVV10+SOC single point with density of states (12 atoms, 4×4×4 k-mesh, 8×8×8 k-mesh for the density of states): 6.8 min on 16 vCPUs (AMD EPYC).", "Together these used 24 vCPU-hours."]}}